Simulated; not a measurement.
{"formula": "Ba2YbAmO6", "space_group": "C2/m", "property": "relaxed structure and formation energy", "method": {"name": "r²SCAN", "program": "dft", "known_error": "On compounds of Pa to Cm in our tests, with or without rVV10, it missed over 50 measured formation enthalpies by 0.07 to 0.08 eV per atom and 147 volumes by 2.2% on average."}, "notes": ["DFT took every step of the relaxation. No distortion of lower symmetry was looked for, except any that an order of spins or orbitals brings, so the crystal may be unstable against one.", "The values with spin–orbit coupling rest on a further run, with no atom moved and the spins started along c. All the others leave it out. With Pa to Cm we haven't tested the coupling's effect on the formation energy against measurement, and it can differ much between functionals and between programs.", "The hull is built from a list of measured and predicted phases of these elements, in the same method. Most of those were relaxed by a learned potential and then loosely by DFT, which in a few left the potential's cell as it was.", "In our tests the cohesive energies of Th to Cm missed by up to 1 eV per atom.", "The density takes Am's mass number as 243.", "A label such as O1 counts that element's sites, in the structure's order.", "Nearly all the compounds of Am from which the hull is built are copies of like elements' compounds, so a missing competing phase is likelier than usual.", "r²SCAN binds trivalent Yb too weakly, by about 0.6 eV for each Yb atom beyond its usual error, and divalent YbCl₂ by 0.4, in our tests against measurement. It also puts Yb's filled 4f levels too high, which narrows the gap of a compound of divalent Yb or closes it.", "A partly filled 5f shell has several states in r²SCAN, and a calculation can end in one that is up to 0.1 eV per atom above the lowest, with another gap and another ranking of the magnetic orders. In our tests against measurement, r²SCAN bound trivalent americium too weakly, by about 0.8 eV for each Am atom, and tetravalent by 0.4. So it can make americium divalent where it really isn't.", "The moments on americium are the spins alone, without the orbital moment. In trivalent americium, the usual kind, the orbital moment cancels the spin, so americium may really have no moment.", "Americium has no stable isotope, so this crystal is radioactive.", "Its gap is called direct or indirect in the zone of the magnetic cell, which is twice as large as the crystal's primitive cell and folds its bands. r²SCAN puts the filled 5f levels of americium too high and the empty ones too low, so the real gap may be much wider than r²SCAN's, as it was by 1.5 to 2 eV in our tests of three dioxides.", "With spin–orbit coupling a gap in r²SCAN is usually too narrow, so it needn't be nearer the real one than the gap without.", "r²SCAN can choose the wrong magnetic order, or give one to a crystal that really has none."], "caution": "Some of these results are doubtful; see the notes after them.", "structure": {"cell": {"a": 10.504, "b": 6.073, "c": 6.104, "beta": 125.37}, "sites": [["Ba", "4i", 0.25, 0, 0.7461], ["Yb", "2a", 0, 0, 0], ["Am", "2d", 0, 0.5, 0.5], ["O", "4i", 0.2546, 0, 0.1979], ["O", "8j", 0.031, 0.2543, 0.2855]], "relaxed_in": "r²SCAN", "before_relaxation": {"source": "a guess, made by putting other elements into another crystal's structure, with its cell estimated from like compounds, by learned potentials and a fit to DFT's volumes", "space_group": "P2_1/c", "cell": {"a": 6.125, "b": 6.095, "c": 10.555, "beta": 125.37}, "sites": [["Ba", "4e", 0.2541, 0.0087, 0.7503], ["Yb", "2a", 0, 0, 0], ["Am", "2d", 0.5, 0, 0.5], ["O", "4e", 0.1919, 0.0058, 0.2551], ["O", "4e", 0.2727, 0.7298, 0.0333], ["O", "4e", 0.3046, 0.2386, 0.034]]}}, "values": {"formation_energy_eV_per_atom": -3.105, "energy_above_hull_meV_per_atom": 0, "cohesive_energy_eV_per_atom": 5.65, "band_gap_eV": 0.66, "gap_is_direct": false, "least_direct_gap_eV": 0.67, "density_g_per_cm3": 8.23, "volume_Å3_per_atom": 15.87, "magnetic_order": "antiferromagnetic", "kind_of_order_is_decided_in_this_method": true, "net_moment_μB_per_formula_unit": 0.0, "formation_energy_with_spin_orbit_eV_per_atom": -3.179, "band_gap_with_spin_orbit_eV": 0.55, "dimensions_of_bonding": 3, "is_polar": false, "nearest_neighbours_Å": {"Am–O": 2.13, "Yb–O": 2.21, "Ba–O": 2.73}, "neighbours": {"Ba": "12 O at 2.73 to 3.37 Å [BaO₁₂ cuboctahedron]", "Yb": "6 O at 2.21 Å [YbO₆ octahedron]", "Am": "6 O at 2.13 Å [AmO₆ octahedron]", "O1": "1 Am at 2.13 Å, 1 Yb at 2.21 Å and 4 Ba (1 at 2.73, 2 at 3.06 and 1 at 3.37 Å)", "O2": "1 Am at 2.13 Å, 1 Yb at 2.21 Å and 4 Ba (2 at 2.84 and 2 at 3.24 Å)"}, "shortest_distances_of_other_pairs_Å": {"Ba–Am": 3.7, "Ba–Yb": 3.71}, "lowest_mixture_of_other_formulas": [{"formula": "Ba3AmO6", "space_group": "P2_1/c", "share_of_atoms": 0.5, "formation_energy_eV_per_atom": -2.779, "structure_is_by_analogy": true}, {"formula": "Yb2O3", "space_group": "Ia-3", "share_of_atoms": 0.25, "formation_energy_eV_per_atom": -3.469, "structure_is_from": "the Materials Project"}, {"formula": "BaAmO3", "space_group": "R-3c", "share_of_atoms": 0.25, "formation_energy_eV_per_atom": -3.08, "structure_is_by_analogy": true}], "energy_above_that_mixture_meV_per_atom": -78}, "notes_on_the_results": {"notes": ["One compound that might be among its lowest competing phases, Yb₁₅AmO₂₄ (structure by analogy, space group C2, with 40 atoms in its primitive cell), went uncalculated, so the energy above the hull may be too low.", "The crystal's relaxation began in space group P2_1/c with 20 atoms in the primitive cell, and ended within 0.03 Å of the higher symmetry of space group C2/m.", "Through its 12 O, Ba shares faces with 6 Ba, 4 Yb and 4 Am, and corners with 12 Ba. Through its 6 O, Yb shares faces with 8 Ba, and corners with 6 Am. Through its 6 O, Am shares faces with 8 Ba, and corners with 6 Yb.", "The formation energy is relative to bcc Ba, fcc Yb, distorted double hcp Am (antiferromagnetic in r²SCAN, unlike the real metal) and O₂ molecules.", "Another structure of this formula, one built by analogy with a form of Ba₂NdPuO₆, in space group Fm-3m, lies 10 meV per atom above the crystal.", "Spin–orbit coupling changes the gap by at most a third, and on average narrows the direct gaps by under a third of the least one, so the bands are taken not to be inverted by it."]}, "run_times": {"relaxation_and_ground_state": ["r²SCAN single point, 4 runs (20 atoms, spin-polarised): from 2.8 min (32 k-points, light settings) to 12 min (36 k-points) on 4 vCPUs (Intel Xeon), summing to 22 min.", "r²SCAN single point, 19 runs (spin-polarised): from 57 s (20 atoms, 36 k-points, light settings) to 13 min (40 atoms, 54 k-points) on 16 vCPUs, summing to 75 min.", "r²SCAN relaxation, with its SCF unconverged, 4 runs (spin-polarised): from 3.7 min (20 atoms, 75 k-points) to 6.1 min (20 atoms, 108 k-points) on 16 vCPUs (Intel Xeon), summing to 20 min.", "r²SCAN relaxation, 3 runs (spin-polarised): from 13 min (40 atoms, 54 k-points, 2 steps) to 36 min (20 atoms, 75 k-points, 15 steps) on 16 vCPUs (Intel Xeon), summing to 68 min.", "r²SCAN relaxation, 3 runs (40 atoms, spin-polarised): from 10 min (54 k-points, 2 steps) to 2.9 h (32 k-points, 34 steps) on 32 vCPUs (Intel Xeon), summing to 3.8 h.", "r²SCAN single point, with its SCF unconverged (40 atoms, 16 k-points, spin-polarised, light settings): 2.9 min on 16 vCPUs (Intel Xeon).", "r²SCAN single point with band energies, 4 runs (20 atoms, spin-polarised): from 2.1 min (32 k-points, bands at 12 k-points) to 12 min (108 k-points, bands at 141 k-points) on 16 vCPUs (Intel Xeon), summing to 31 min.", "r²SCAN+SOC single point with band energies, 2 runs (20 atoms, 32 k-points): 21 min (bands at 12 k-points) and 28 min (with a search for the band edges over many further k-points) on 16 vCPUs (Intel Xeon).", "Together these used 189 vCPU-hours."]}}